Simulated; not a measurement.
{"formula": "RuIrCuSi", "space_group": "F-43m", "property": "relaxed structure and formation energy", "method": {"name": "r²SCAN", "program": "dft", "known_error": "On alloys and other crystals with few anions or none in our tests, it missed measured formation enthalpies by 0.05 eV per atom and volumes by 1.5% on average. Its competing phases and elements may have used any of our builds. Put on one zero, their energies agreed within 0.13 meV per atom in nine of ten, but about one magnetic run in fifty ended in another state."}, "notes": ["A learned potential took the relaxation's first steps, and DFT finished it. No distortion of lower symmetry was looked for, except any that an order of spins or orbitals brings, so the crystal may be unstable against one.", "The values with spin–orbit coupling rest on a further run, with no atom moved. All the others leave it out.", "The hull is built from a list of measured and predicted phases of these elements, in the same method. Most of those were relaxed by a learned potential and then loosely by DFT, which in a few left the potential's cell as it was.", "In our tests the cohesive energies of 22 transition metals missed by 0.4 eV per atom on average, and a compound carries its elements' errors in proportion.", "The states at the Fermi level are averaged over about 0.1 eV.", "The formation energy is relative to hcp Ru, fcc Ir, fcc Cu and diamond Si.", "Our list of phases has no other structure of this formula, so none was compared."], "values": {"formation_energy_eV_per_atom": -0.31, "energy_above_hull_meV_per_atom": 84, "cohesive_energy_eV_per_atom": 5.81, "band_gap_eV": 0.0, "states_at_fermi_level_per_eV_per_atom": 1.06, "unenhanced_sommerfeld_coefficient_mJ_per_K2_per_mol_of_atoms": 2.49, "density_g_per_cm3": 12.73, "volume_Å3_per_atom": 12.55, "magnetic_order": "none", "formation_energy_with_spin_orbit_eV_per_atom": -0.302, "band_gap_with_spin_orbit_eV": 0.0, "states_at_fermi_level_with_spin_orbit_per_eV_per_atom": 1.03, "dimensions_of_bonding": 3, "is_polar": false, "nearest_neighbours_Å": {"Ir–Cu": 2.54, "Ru–Cu": 2.54, "Ru–Si": 2.54}, "neighbours": {"Ru": "4 Cu at 2.54 Å, 4 Si at 2.54 Å and 6 Ir at 2.93 Å", "Ir": "4 Cu at 2.54 Å, 4 Si at 2.54 Å and 6 Ru at 2.93 Å", "Cu": "4 Ru at 2.54 Å, 4 Ir at 2.54 Å and 6 Si at 2.93 Å", "Si": "4 Ru at 2.54 Å, 4 Ir at 2.54 Å and 6 Cu at 2.93 Å"}, "lowest_mixture_of_other_formulas": [{"formula": "Ir3Si2", "space_group": "P-3m1", "share_of_atoms": 0.417, "formation_energy_eV_per_atom": -0.68, "structure_is_by_analogy": true}, {"formula": "Cu", "share_of_atoms": 0.25}, {"formula": "RuSi", "space_group": "P2_13", "share_of_atoms": 0.167, "formation_energy_eV_per_atom": -0.66, "structure_is_from": "the Materials Project"}, {"formula": "Ru", "share_of_atoms": 0.167}], "energy_above_that_mixture_meV_per_atom": 84}, "structure": {"cell": {"a": 5.856}, "sites": [["Ru", "4a", 0, 0, 0], ["Ir", "4b", 0.5, 0.5, 0.5], ["Cu", "4c", 0.25, 0.25, 0.25], ["Si", "4d", 0.75, 0.75, 0.75]], "relaxed_in": "r²SCAN", "before_relaxation": {"source": "a calculated one from the Alexandria database", "space_group": "F-43m", "cell": {"a": 5.915}, "sites": [["Ru", "4a", 0, 0, 0], ["Ir", "4b", 0.5, 0.5, 0.5], ["Cu", "4c", 0.25, 0.25, 0.25], ["Si", "4d", 0.75, 0.75, 0.75]]}}, "notes_on_the_results": {"notes": ["No lower state came from starting with parallel or opposed spins."]}, "run_times": {"relaxation_and_ground_state": ["The learned potential PET-MAD, first guess at the structure, which DFT may not use (4 atoms): 12 s on 4 vCPUs (AMD EPYC).", "r²SCAN single point, 13 runs: from 5 s (4 atoms, 9×9×9 k-mesh, spin-polarised, light settings) to 24 s (8 atoms, 432 k-points, spin-polarised, light settings) on 4 vCPUs, summing to 2.7 min.", "r²SCAN relaxation, 2 runs (4 atoms): 8 s (9×9×9 k-mesh, 5 steps) and 11 s (16×16×16 k-mesh, 3 steps) on 4 vCPUs (AMD EPYC).", "r²SCAN single point with band energies (4 atoms, 1,024 k-points, bands at 145 k-points): 8 s on 4 vCPUs (AMD EPYC).", "r²SCAN single point with density of states (4 atoms, 14×14×14 k-mesh): 11 s on 4 vCPUs (AMD EPYC).", "r²SCAN+SOC single point with density of states (4 atoms, 14×14×14 k-mesh): 13 s on 16 vCPUs (AMD EPYC).", "Together these used 17 vCPU-minutes."]}}